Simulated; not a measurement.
{"formula": "C13H21ClO4", "space_group": "P-1", "property": "Bader charges", "method": {"name": "r²SCAN+rVV10, with Bader's analysis of the density", "program": "our DFT code", "known_error": "In our tests on over 100 crystals, our DFT code's and VASP's mean charges of an element differed by 0.01 e in the median, and by about 0.3 e at most, in perchlorates, where our DFT code's match a calculation with all the electrons."}, "notes": ["Sites are numbered by element in the order of the structure's list, and are given only where an element's atoms differ by 0.05 e or more.", "A Bader charge is not an oxidation state: in a salt it's usually smaller, and in an alloy it also counts how the atoms share the space.", "Our own script averages the atoms' charges, and gives any maximum of the density on a bond between two like atoms of a non-metal or metalloid to those atoms.", "The remaining notes are on the crystal's structure and ground state.", "In a crystal of molecules, the gap in r²SCAN+rVV10 was typically 35 to 45% narrower than by G₀W₀ in our tests."], "values": {"mean_charges_e": {"C": 0.28, "H": 0.07, "O": -1.19, "Cl": -0.33}, "charges_of_unlike_sites_e": {"C1": 0.43, "C2": -0.01, "C3": -0.03, "C4": 1.63, "C5": 0.54, "C6": -0.02, "C7": 0.04, "C8": 0.03, "C9": 1.03, "C10": 0.11, "C11": -0.08, "C12": 0.0, "C13": 0.01, "H1": 0.02, "H2": 0.04, "H3": 0.07, "H4": 0.04, "H5": 0.03, "H6": 0.02, "H7": 0.03, "H8": 0.04, "H9": 0.03, "H10": 0.61, "H11": 0.02, "H12": 0.03, "H13": 0.05, "H14": 0.07, "H15": 0.06, "H16": 0.03, "H17": 0.1, "H18": 0.05, "H19": 0.06, "H20": 0.02, "H21": 0.03, "O1": -1.15, "O2": -1.25, "O3": -1.17, "O4": -1.2}, "mean_basin_volumes_Å3": {"C": 7.6, "H": 6.1, "O": 15.9, "Cl": 31.2}}, "structure": {"cell": {"a": 8.529, "b": 8.445, "c": 9.786, "alpha": 101.96, "beta": 102.9, "gamma": 97.78}, "sites": [["C", "2i", 0.0112, 0.4968, 0.3079], ["C", "2i", 0.0577, 0.3812, 0.1911], ["C", "2i", 0.1189, 0.987, 0.7116], ["C", "2i", 0.1883, 0.335, 0.6846], ["C", "2i", 0.2837, 0.0708, 0.7007], ["C", "2i", 0.3184, 0.3015, 0.9304], ["C", "2i", 0.3188, 0.2617, 0.771], ["C", "2i", 0.375, 0.7391, 0.1834], ["C", "2i", 0.3918, 0.8092, 0.7322], ["C", "2i", 0.4134, 0.9242, 0.2438], ["C", "2i", 0.419, 0.7266, 0.5908], ["C", "2i", 0.4259, -0.0031, 0.7784], ["C", "2i", 0.4845, 0.3399, 0.7519], ["H", "2i", 0.0218, 0.0505, 0.6704], ["H", "2i", 0.0492, 0.7104, 0.8759], ["H", "2i", 0.0482, 0.5683, 0.6266], ["H", "2i", 0.088, 0.8603, 0.6458], ["H", "2i", 0.1156, 0.5878, 0.3803], ["H", "2i", 0.1086, 0.4474, 0.1214], ["H", "2i", 0.1193, 0.9843, 0.8226], ["H", "2i", 0.1493, 0.317, 0.2403], ["H", "2i", 0.2027, 0.2472, 0.9466], ["H", "2i", 0.2314, 0.1231, 0.5131], ["H", "2i", 0.2627, 0.6886, 0.2081], ["H", "2i", 0.3353, 0.4347, 0.9698], ["H", "2i", 0.3506, 0.7127, 0.0656], ["H", "2i", 0.367, 0.7855, 0.5066], ["H", "2i", 0.3676, 0.5952, 0.563], ["H", "2i", 0.417, 0.2595, 0.9962], ["H", "2i", 0.4131, 0.9576, 0.3574], ["H", "2i", 0.4307, 0.0269, 0.8935], ["H", "2i", 0.449, 0.2563, 0.399], ["H", "2i", 0.4738, 0.3269, 0.637], ["H", "2i", 0.4901, 0.5281, 0.1973], ["O", "2i", 0.1034, 0.415, 0.7635], ["O", "2i", 0.1651, 0.3216, 0.5542], ["O", "2i", 0.2867, 0.0421, 0.5521], ["O", "2i", 0.3445, 0.7298, 0.8108], ["Cl", "2i", 0.2465, 0.0109, 0.153]], "relaxed_in": "r²SCAN+rVV10", "starting_structure": "a measured one from the Crystallography Open Database"}, "ground_state": {"method": "r²SCAN+rVV10", "program": "our DFT code", "energy_above_hull_meV_per_atom": 139, "magnetic_order": "none"}, "notes_on_the_results": {"notes": ["The basins leave out 2% of the cell, where the density is under 0.001 electrons per bohr³.", "The remaining notes are on the crystal's structure and ground state.", "Its volume ends 7% smaller than in the measured structure from which it began. The calculation leaves out thermal and zero-point expansion."]}, "run_times": {"this_property": ["Our DFT code, r²SCAN+rVV10 single point with Bader charges (78 atoms, 75 k-points): 74 s on 16 vCPUs (Intel Xeon)."]}}